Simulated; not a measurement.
{"formula": "CuSnH2F8", "space_group": "P-1", "property": "magnetic ground state among collinear orders", "method": {"name": "r²SCAN+rVV10", "program": "dft", "known_error": "On insulators without a U in our tests, it told rightly whether a magnet has a net moment or is an antiferromagnet in 124 of 135, missed measured ordered moments by 0.4 μB on average, and gave an order to 9 of 22 that really have none. Its competing phases and elements may have used any of our builds. Put on one zero, their energies agreed within 0.13 meV per atom in nine of ten, but about one magnetic run in fifty ended in another state."}, "notes": ["The moments are spins alone, and a site's is that within a sphere whose radius is about 0.4 of its atom's shortest bond.", "A label such as F1 counts that element's sites, in the structure's order.", "The values with spin–orbit coupling rest on a further run, with no atom moved and the spins started along c. All the others leave it out.", "Without a U, the gap in r²SCAN+rVV10 of a compound with moments on an open d shell can be several times too narrow."], "caution": "Some of these results are doubtful; see the notes after them.", "structure": {"cell": {"a": 4.57, "b": 4.637, "c": 6.484, "alpha": 98.43, "beta": 90.54, "gamma": 99.47}, "sites": [["Cu", "1a", 0, 0, 0], ["Sn", "1b", 0, 0, 0.5], ["H", "2i", 0.2585, 0.55, 0.851], ["F", "2i", 0.195, 0.1773, 0.2552], ["F", "2i", 0.2215, 0.2703, 0.7469], ["F", "2i", 0.2842, 0.7274, 0.9633], ["F", "2i", 0.2788, 0.7375, 0.5046]], "relaxed_in": "r²SCAN+rVV10", "starting_structure": "a calculated one from the Alexandria database"}, "values": {"magnetic_order": "ferromagnetic", "kind_of_order_is_decided_in_this_method": false, "net_moment_μB_per_formula_unit": 1.0, "magnetisation_T": 0.087, "site_moments_μB": {"Cu": 0.78, "F1": 0.06}, "with_spin_orbit": {"sizes_of_spin_moments_μB": {"Cu": 0.78}, "net_spin_moment_μB_per_formula_unit": 1.0}, "without_it_on_the_same_k_points": {"sizes_of_spin_moments_μB": {"Cu": 0.78}, "net_spin_moment_μB_per_formula_unit": 1.0}, "list_of_orders": [{"order": "spins opposed in none of the Cu–Cu pairs at 4.57 Å, all at 4.64 Å and none at 6.48 Å", "energy_meV_per_magnetic_atom": -0.1}, {"order": "spins opposed in none of the Cu–Cu pairs at 4.57 Å, all at 4.64 Å and all at 6.48 Å", "energy_meV_per_magnetic_atom": 0.0}, {"order": "spins opposed in all of the Cu–Cu pairs at 4.57 Å, none at 4.64 Å and none at 6.48 Å", "energy_meV_per_magnetic_atom": 0.0}, {"order": "spins opposed in all of the Cu–Cu pairs at 4.57 Å, none at 4.64 Å and all at 6.48 Å", "energy_meV_per_magnetic_atom": 0.0}, {"order": "parallel spins", "energy_meV_per_magnetic_atom": 0}]}, "ground_state": {"method": "r²SCAN+rVV10", "program": "dft", "energy_above_hull_meV_per_atom": 69}, "notes_on_the_results": {"notes": ["By their coarse meshes of k-points, the list's energies can be several meV off.", "The lowest orders that were compared lie within 1 meV per magnetic atom of each other, so in this method the crystal would order only below about 10 K, if at all, unless other pairs of spins couple more strongly.", "The magnetic order is undecided, since the lowest states are too close to rank with confidence. One of them has opposed spins and no net moment, and the values are for another.", "No state is clearly lower than this one, of those found from nine collinear starts. The list's distances and energies, per Cu, are from rougher runs with fewer k-points, on the structure relaxed from parallel spins. With the full k-points, and relaxed only where that promised a gain, the best other state lies 0.1 meV per Cu lower. That is so slight that parallel spins are shown by convention. In the rougher runs, an opposed order at 0.0 meV per Cu has a gap in r²SCAN+rVV10 that is 0.09 eV wider than parallel spins'. The list leaves out further states, from 0.0 up."]}}